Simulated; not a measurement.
{"formula": "Zr2TiSe4", "space_group": "C2/m", "property": "band gap", "method": {"name": "HSE06, without phonons or spin–orbit coupling", "program": "dft", "known_error": "In our tests HSE06 left no gap in two magnets that are measured to have one of about 1 eV or more."}, "notes": ["The calculation keeps the crystal's symmetry, so it could miss a gap that needs orbitals or charges to order, or atoms to pair.", "The remaining notes are on the crystal's structure and ground state.", "Without a U, r²SCAN can turn an insulating sulfide or selenide with moments into a metal, as r²SCAN did GaV₄S₈ in our tests, though most such metals had no gap in HSE06 either.", "r²SCAN can give a metal moments that are too large, or that the real one lacks, and can choose the wrong order."], "caution": "The crystal's structure or ground state is in some doubt; see the notes after the results.", "values": {"band_gap_eV": 0.0}, "structure": {"cell": {"a": 14.251, "b": 3.711, "c": 6.543, "beta": 116.89}, "sites": [["Zr", "4i", 0.2537, 0, 0.2749], ["Ti", "2a", 0, 0, 0], ["Se", "4i", 0.1141, 0, 0.4454], ["Se", "4i", 0.3762, 0, 0.0401]], "relaxed_in": "r²SCAN", "starting_structure": "a calculated one from the Alexandria database"}, "ground_state": {"method": "r²SCAN", "program": "dft", "energy_above_hull_meV_per_atom": 21, "band_gap_eV": 0.0, "magnetic_order": "antiferromagnetic", "kind_of_order_is_decided_in_this_method": false}, "notes_on_the_results": {"notes": ["The remaining notes are on the crystal's structure and ground state.", "The magnetic order is undecided, since the lowest states are too close to rank with confidence."]}, "run_times": {"this_property": ["HSE06 single point with band energies, 2 runs (14 atoms, 60 k-points, bands at 14 k-points, spin-polarised): 86 s to 1.8 min each on 32 vCPUs (AMD EPYC).", "PBEsol+U single point, 2 runs (14 atoms, 8 k-points, spin-polarised): 12 to 16 s each on 4 vCPUs (AMD EPYC).", "PBEsol+U search for the lowest filling of the orbitals (14 atoms, 8 k-points, spin-polarised, light settings): 66 s on 4 vCPUs (AMD EPYC).", "Together these used 1.8 vCPU-hours."]}}